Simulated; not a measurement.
{"formula": "Hf2S", "space_group": "P6_3/mmc", "property": "core-level shift in X-ray photoemission", "of": {"line": "S 2p", "reference": "2H-TaS₂, in space group 194"}, "method": {"name": "r²SCAN without spin–orbit coupling, with a core electron lifted to the Fermi level on one atom in a supercell of 54 atoms, and the valence electrons relaxed (ΔSCF). Our own script subtracts the reference crystal's result", "program": "VASP 6.6.1", "known_error": "In our tests on 43 lines of metals it missed the measured shifts by 0.3 eV on average, and Pd's and Pt's in intermetallics were about 0.6 too high."}, "notes": ["A positive shift is a higher binding energy than the reference's. The initial-state part is from the level's depth in the ground state, and the screening part is positive where the hole is screened less well than in the reference. Satellites, vibrations and surfaces are left out.", "The level's depth is from the crystal's own cell, and the screening part from two runs of the supercell with the same settings, with the hole and without. There the hole's atom is a species of its own, and the others may have softer PAW files.", "The reference was calculated at its measured structure."], "values": {"binding_energy_from_the_fermi_level_eV": 163.18, "binding_energy_shift_eV": 2.37, "initial_state_part_eV": 2.06, "screening_part_eV": 0.31, "counted_from": "the Fermi level", "reference_counted_from": "the Fermi level"}, "structure": {"cell": {"a": 3.381, "c": 11.74}, "sites": [["Hf", "4f", "1/3", "2/3", 0.1005], ["S", "2b", 0, 0, 0.25]], "relaxed_in": "r²SCAN", "starting_structure": "a calculated one from the Materials Project"}, "ground_state": {"method": "r²SCAN", "program": "our DFT code", "energy_above_hull_meV_per_atom": 0, "magnetic_order": "none"}, "run_times": {"this_property": ["VASP, r²SCAN ground state with its core levels, 2 runs (6 atoms): 26 s (900 k-points) and 28 s (1,125 k-points) on 16 vCPUs.", "VASP, r²SCAN ΔSCF core-level binding energy from a ground state and a core-hole run, 2 runs (54 atoms): 8.2 min (3×3×3 k-mesh) and 13 min (48 k-points) on 16 vCPUs.", "Together these used 6.0 vCPU-hours.", "Its runs, timed or not, include those on its reference."]}}